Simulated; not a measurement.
{"formula": "Sr2ScTaO6", "space_group": "C2/m", "property": "relaxed structure and formation energy", "method": {"name": "r²SCAN", "program": "dft", "known_error": "On oxides and halides in our tests, it missed measured formation enthalpies by 0.07 eV per atom and volumes by 1% on average. Its competing phases and elements may have used any of our builds. Put on one zero, their energies agreed within 0.13 meV per atom in nine of ten, but about one magnetic run in fifty ended in another state."}, "notes": ["The values with spin–orbit coupling rest on a further run, with no atom moved. All the others leave it out.", "The hull is built from a list of measured and predicted phases of these elements, in the same method. Most of those were relaxed by a learned potential and then loosely by DFT, which in a few left the potential's cell as it was.", "In our tests the cohesive energies of 22 transition metals missed by 0.4 eV per atom on average, and a compound carries its elements' errors in proportion.", "A label such as O1 counts that element's sites, in the structure's order.", "The formation energy is relative to fcc Sr (ferromagnetic in r²SCAN, unlike the real metal; the moments lower that metal by about 8 meV per Sr atom), hcp Sc (ferromagnetic in r²SCAN, unlike the real metal; the moments lower that metal by about 40 meV per Sc atom), bcc Ta and O₂ molecules.", "In a wide-gap oxide of Ti, V, Nb, Ta, Mo or W, the gap in r²SCAN is typically 0 to 15% below the measured edge of absorption, by our tests."], "caution": "Some of these results are doubtful; see the notes after them.", "structure": {"cell": {"a": 9.852, "b": 5.699, "c": 5.729, "beta": 125.45}, "sites": [["Sr", "4i", 0.2498, 0, 0.744], ["Sc", "2a", 0, 0, 0], ["Ta", "2d", 0, 0.5, 0.5], ["O", "4i", 0.257, 0, 0.1916], ["O", "8j", 0.035, 0.2557, 0.2923]], "relaxed_in": "r²SCAN", "before_relaxation": {"source": "a calculated one from the Alexandria database", "space_group": "C2/m", "cell": {"a": 9.938, "b": 5.752, "c": 5.776, "beta": 125.41}, "sites": [["Sr", "4i", 0.2497, 0, 0.7432], ["Sc", "2a", 0, 0, 0], ["Ta", "2d", 0, 0.5, 0.5], ["O", "4i", 0.2571, 0, 0.1896], ["O", "8j", 0.0361, 0.2556, 0.2934]]}}, "values": {"formation_energy_eV_per_atom": -3.501, "energy_above_hull_meV_per_atom": 0, "cohesive_energy_eV_per_atom": 6.76, "band_gap_eV": 3.94, "gap_is_direct": false, "least_direct_gap_eV": 4.01, "density_g_per_cm3": 6.3, "volume_Å3_per_atom": 13.1, "magnetic_order": "none", "formation_energy_with_spin_orbit_eV_per_atom": -3.5, "band_gap_with_spin_orbit_eV": 3.9, "least_direct_gap_with_spin_orbit_eV": 3.97, "dimensions_of_bonding": 3, "is_polar": false, "nearest_neighbours_Å": {"Ta–O": 1.99, "Sc–O": 2.09, "Sr–O": 2.52}, "neighbours": {"Sr": "11 O at 2.52 to 3.08 Å [1 more O at 3.21 Å]", "Sc": "6 O (4 at 2.09 and 2 at 2.10 Å) [ScO₆ octahedron]", "Ta": "6 O at 1.99 Å [TaO₆ octahedron]", "O1": "1 Ta at 1.99 Å, 1 Sc at 2.10 Å (Ta–O–Sc 159°) and 3 Sr (1 at 2.52 and 2 at 2.88 Å)", "O2": "1 Ta at 1.99 Å, 1 Sc at 2.09 Å (Ta–O–Sc 164°) and 4 Sr (2 at 2.64, 1 at 3.06 and 1 at 3.08 Å)"}, "shortest_distances_of_other_pairs_Å": {"Sr–Ta": 3.47, "Sr–Sc": 3.47, "Sr–Sr": 3.99}, "lowest_mixture_of_other_formulas": [{"formula": "Sr5Ta4O15", "space_group": "P-3c1", "share_of_atoms": 0.4, "formation_energy_eV_per_atom": -3.329, "structure_is_from": "the Materials Project"}, {"formula": "SrSc2O4", "space_group": "Pnma", "share_of_atoms": 0.35, "formation_energy_eV_per_atom": -3.647, "structure_is_from": "the Materials Project"}, {"formula": "Sr4Ta2O9", "space_group": "P2_1/c", "share_of_atoms": 0.25, "formation_energy_eV_per_atom": -3.276, "structure_is_from": "Alexandria"}], "energy_above_that_mixture_meV_per_atom": -74}, "notes_on_the_results": {"notes": ["A learned potential took the relaxation's first steps, and DFT finished it. Its relaxation looked for no distortion of lower symmetry, except any that an order of spins or orbitals brings. A separate calculation of its harmonic phonons, in the same method, gave an imaginary mode. That may mean that the crystal would distort at 0 K. These values are for the structure as given.", "Through its 11 O, Sr shares faces with 4 Sr, 3 Sc and 3 Ta, edges with 2 Sr, 1 Sc and 1 Ta, and corners with 10 Sr. Through its 6 O, Sc shares faces with 6 Sr, edges with 2 Sr, and corners with 6 Ta. Through its 6 O, Ta shares faces with 6 Sr, edges with 2 Sr, and corners with 6 Sc.", "Another structure of this formula, one from the Materials Project in space group P2_1/c, lies 1 meV per atom below the crystal, which counts as a tie, and has nearly the same volume.", "No moments survive from a start with parallel spins.", "The band gap is indirect, from the zone-boundary point k = (1, 0, 0) to Γ. The least direct gap lies at a point near k = (0.11, 0, 0). Here k is in the reciprocal axes of the conventional cell."]}, "run_times": {"relaxation_and_ground_state": ["The learned potential PET-MAD, first guess at the structure, which DFT may not use (10 atoms): 18 s on 4 vCPUs (AMD EPYC).", "r²SCAN single point, 3 runs (10 atoms): from 7 s (48 k-points) to 14 s (300 k-points) on 4 vCPUs (AMD EPYC), summing to 31 s.", "r²SCAN relaxation (10 atoms, 4×4×4 k-mesh, 5 steps): 15 s on 4 vCPUs (AMD EPYC).", "r²SCAN single point with band energies, 2 runs (10 atoms, 4×4×4 k-mesh): 10 s (bands at 10 k-points) and 15 s (bands at 133 k-points) on 4 vCPUs (AMD EPYC).", "r²SCAN+SOC single point with band energies (10 atoms, 48 k-points, bands at 9 k-points): 16 s on 4 vCPUs (AMD EPYC).", "Together these used 7.0 vCPU-minutes."]}}